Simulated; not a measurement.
{"material": "A free film of antipolar orthorhombic (Pbca) Hf0.5Zr0.5O2 with (010) faces, 6 layers of cations thick, at its crystal's own lattice, with 2 × (HF taken up) on each face of the cell", "series": ["A free film of antipolar orthorhombic (Pbca) Hf0.5Zr0.5O2 with (010) faces, 6 layers of cations thick, at its crystal's own lattice, with both faces ended alike. What changes is the ending.", "A free film of a compound in the phase antipolar orthorhombic (Pbca) with (010) faces, 6 layers of cations thick, at its crystal's own lattice, with 2 × (HF taken up) on each face of the cell. What changes is the compound."], "method": "Plane-wave PAW DFT in VASP 6.6.1, with static nuclei and a 600 eV cutoff, on a neutral periodic film of Zr12Hf12O48F4H4 with 14 Å of vacuum and a dipole correction. It was cut from the crystal's r²SCAN+rVV10 structure (indexed on a cell of 10.023, 5.238 and 5.063 Å at 90.0°, 90.0° and 90.0°), with a face of 5.063 × 10.023 Å at 90.0°. Hf and Zr fill alternate planes, which cross the film. Energies are on a 2×1 k-mesh that is shifted off Γ. Levels are on a 2×2 one with Γ, which can miss a band's edge, and so are HSE06's energies, as differences from r²SCAN+rVV10's. One-shot HSE06 is HSE06's energy and levels on r²SCAN+rVV10's orbitals, without self-consistency. There is no vibrational energy, substrate or electrode. The learned potential PET-MAD, with an electrostatic term of ours, relaxed 3041 arrangements of a face on 5 cuts of the crystal, with the inside held, and then 123 whole films. With its steps, r²SCAN+rVV10 relaxed 6 structures, and this is the lowest that keeps the phase. The others ended +0.01, +0.01, +0.12, +0.12 and +0.12 eV from it. No larger cell was searched, and no other phase unless the film fell into it. Every atom was free, with no symmetry. The other functionals' values are single points on that structure and on its crystal's. By our own marks, a film keeps its phase if at most a twentieth of its middle layers' bonds break, as few are new, and as vectors they lie within 0.35 Å of the crystal's on average. A bond that moves by over 1.2 Å counts as broken.", "known_errors": ["We have no measured energy for this sort of ending.", "The crystals' ionisation energies in HSE06, one-shot or self-consistent, against 9 from photoemission on oxides and GaN: 7% off on average (our mark is 10%), and 3 are too large in size; the changes between them are 71% off (mark 50%), and 24 of 27 go the right way. This missed our marks.", "A search with twice the effort, from another seed, found a lower form, by over 0.02 J/m², in 3 of 34 films with an ending or moved ions that keep their phase. The largest gain was 0.09 J/m², or 8% of their mean surface energy.", "The records give the forms so found, but a film with no such start may have missed as much.", "With hydrogen on the faces, the levels depend on which of several nearly tied arrangements is lowest. In 33 of our first 94 watered films with several forms, those within 0.1 eV of each other differed by over 0.5 eV in the vacuum's step, and by up to 1.9 eV, or 30% of an ionisation energy.", "In PBEsol, Quantum ESPRESSO's energies for each area differ from VASP's by 1.1% on average, in 82 of our bare films.", "On average over the 306 of our bare Hf0.5Zr0.5O2 films that had both, one-shot HSE06 differs from self-consistent HSE06 by 0.2% in the energy for each area, +0.05 eV (+0.6%) in the ionisation energy and +0.13 eV (+2.4%) in the gap."], "doubts": ["Some of these results are doubtful; see the notes after them."], "thickness_at_the_crystal's_density_nm": 1.57, "r²SCAN+rVV10_phase": "Of the 84 bonds that its middle has as cut, it has broken 0, and it has made 0 new. As vectors they lie 0.03 Å from the crystal's. The coordination there is 6.9. So it keeps its phase.", "energies": {"about": "The film's energy over that of its crystal and the gases, for the area of its two faces, so it's their mean. The cell takes up 4 HF, as free molecules at 0 K.", "surface_energy_J_per_m2": {"r²SCAN+rVV10": 0.288, "r²SCAN": 0.113, "PBEsol": 0.134, "LDA": 0.127, "one-shot HSE06": 0.101, "spread_as_percent_of_the_main_value": 65}, "the_compound's_usual_phase": "monoclinic (P2₁/c)", "the_film's_energy_over_that_phase's_crystal_and_the_gases_meV_per_cation": {"r²SCAN+rVV10": 97.7, "r²SCAN": 70.6, "PBEsol": 76.3, "LDA": 60.4, "one-shot HSE06": 81.4}, "its_own_crystal's_part_of_that_meV_per_cation": {"r²SCAN+rVV10": 21.6, "r²SCAN": 40.9, "PBEsol": 40.9, "LDA": 26.8, "one-shot HSE06": 54.8}, "coverage": "3.94 × (HF taken up) per nm²", "energy_of_the_change_from_the_bare_film_eV": {"for": "each (HF taken up)", "r²SCAN+rVV10": -2.854, "r²SCAN": -2.713, "PBEsol": -2.476, "LDA": -2.858, "one-shot HSE06": -2.468, "methods_agree_on_the_sign": "yes"}}, "r²SCAN+rVV10_stress": {"about": "The film's stress beyond its crystal's, as the mean of its two faces. It's positive where a face would shrink, and x is along the cell's first axis.", "surface_stress_N_per_m": {"xx": -0.1, "yy": -0.4, "xy": 0.0}}, "levels_eV": {"the_top's_vacuum_over_the_bottom's": {"r²SCAN+rVV10": -0.08, "r²SCAN": -0.08, "PBEsol": -0.06, "LDA": -0.06}, "about_the_edges": "Against the vacuum beside each face. The film's own edges are its last filled and first empty levels, wherever in the film they lie. The crystal's edges are those of the bulk, placed by the mean potential at the middle layers' cations, so they leave out surface states and confinement.", "the_film's_own_edges": {"r²SCAN+rVV10": {"top": {"ionisation_energy": 7.55, "electron_affinity": 3.26}, "bottom": {"ionisation_energy": 7.63, "electron_affinity": 3.33}, "gap": 4.29}, "one-shot HSE06": {"top": {"ionisation_energy": 8.31, "electron_affinity": 2.79}, "bottom": {"ionisation_energy": 8.38, "electron_affinity": 2.86}, "gap": 5.52}}, "the_crystal's_edges": {"r²SCAN+rVV10": {"top": {"ionisation_energy": 7.76, "electron_affinity": 3.28}, "bottom": {"ionisation_energy": 7.83, "electron_affinity": 3.35}, "gap": 4.48}, "one-shot HSE06": {"top": {"ionisation_energy": 8.51, "electron_affinity": 2.81}, "bottom": {"ionisation_energy": 8.59, "electron_affinity": 2.88}, "gap": 5.7}}, "change_in_the_crystal's_ionisation_energy_from_the_bare_film_as_the_faces'_mean": {"r²SCAN+rVV10": -0.87, "one-shot HSE06": -0.86, "methods_agree_on_the_sign": "yes"}}, "r²SCAN+rVV10_structure": {"about": "Coordinations are Hoppe's effective ones, with their weighted bond lengths. An anion's charge is Bader's, with its hydrogens'. A face's anions are those down to 1.2 Å under its outer layer of cations.", "space_group_within_0.05_A": "Pc", "its_cut_leaves_two_like_faces": true, "the_crystal": {"coordination": 6.9, "bond_A": 2.141, "bader_charge_e": 2.67, "anions": ["8 O on 3 cations at 2.11 Å, -1.33 e", "8 O on 4 cations at 2.18 Å, -1.34 e"]}, "layers_of_cations_from_the_top": {"coordination": [6.1, 6.8, 6.9, 6.8, 6.9, 6.1], "bond_A": [2.104, 2.139, 2.141, 2.141, 2.139, 2.103], "bader_charge_e": [2.67, 2.67, 2.67, 2.67, 2.67, 2.68]}, "spacings_between_them_A": [2.589, 2.627, 2.614, 2.629, 2.586], "their_changes_from_the_crystal's_percent": [-1.1, 0.3, -0.2, 0.4, -1.3], "each_face's_anions_and_any_foreign_ones_inside": {"top": ["2 F on 2 cations at 2.13 Å, -0.76 e", "2 O on 2 cations at 1.98 Å, -1.26 e", "2 O on 3 cations at 2.11 Å, -1.33 e", "2 OH on 2 cations at 2.18 Å, -0.65 e"], "bottom": ["2 F on 2 cations at 2.14 Å, -0.76 e", "2 O on 2 cations at 1.98 Å, -1.25 e", "2 O on 3 cations at 2.11 Å, -1.33 e", "2 OH on 2 cations at 2.17 Å, -0.65 e"]}, "cell_A": [[5.063, 0.0, 0.0], [0.0, 10.023, 0.0], [0.0, 0.0, 30.2]], "fractional_positions": {"H": "0.8301 0.8911 0.7680; 0.6697 0.3909 0.7679; 0.3364 0.8995 0.2320; 0.1626 0.3996 0.2320", "O": "0.9680 0.9505 0.7574; 0.5317 0.4504 0.7573; 0.9424 0.2574 0.7452; 0.5571 0.7574 0.7452; 0.4132 0.2146 0.6949; 0.0861 0.7146 0.6949; 0.0156 0.9831 0.6748; 0.4836 0.4831 0.6748; 0.5081 0.9734 0.6729; 0.9911 0.4734 0.6729; 0.8954 0.2137 0.6543; 0.6040 0.7137 0.6543; 0.3705 0.2897 0.6085; 0.1286 0.7898 0.6085; 0.9903 0.5228 0.5904; 0.5087 0.0228 0.5903; 0.0121 0.0254 0.5855; 0.4869 0.5254 0.5855; 0.6289 0.7920 0.5659; 0.8702 0.2920 0.5659; 0.1278 0.7122 0.5222; 0.3712 0.2122 0.5222; 0.4961 0.4779 0.5028; 0.0028 0.9779 0.5028; 0.4991 0.9775 0.4997; 0.9998 0.4775 0.4997; 0.8736 0.2094 0.4788; 0.6253 0.7094 0.4788; 0.3672 0.2897 0.4350; 0.1316 0.7897 0.4350; 0.9905 0.5252 0.4171; 0.5084 0.0252 0.4171; 0.0121 0.0235 0.4120; 0.4868 0.5235 0.4120; 0.6262 0.7927 0.3925; 0.8726 0.2927 0.3925; 0.3946 0.2178 0.3465; 0.1042 0.7179 0.3465; 0.4873 0.4753 0.3292; 0.0116 0.9754 0.3292; 0.9872 0.4833 0.3280; 0.5118 0.9833 0.3280; 0.5820 0.7139 0.3062; 0.9169 0.2140 0.3062; 0.4408 0.2562 0.2561; 0.0580 0.7561 0.2561; 0.4690 0.9562 0.2456; 0.0300 0.4562 0.2456", "F": "0.4718 0.0296 0.7562; 0.0280 0.5297 0.7562; 0.9814 0.0321 0.2455; 0.5176 0.5322 0.2455", "Hf": "0.2247 0.3750 0.7198; 0.2746 0.8750 0.7198; 0.2570 0.1144 0.6373; 0.2422 0.6144 0.6373; 0.2571 0.8859 0.5503; 0.2419 0.3859 0.5503; 0.2494 0.1154 0.4638; 0.2494 0.6155 0.4638; 0.2379 0.3840 0.3768; 0.2609 0.8841 0.3768; 0.2311 0.6090 0.2883; 0.2678 0.1090 0.2883", "Zr": "0.7681 0.1098 0.7143; 0.7312 0.6098 0.7143; 0.7386 0.3818 0.6253; 0.7605 0.8818 0.6253; 0.7501 0.1160 0.5383; 0.7489 0.6160 0.5383; 0.7422 0.3848 0.4518; 0.7566 0.8848 0.4518; 0.7420 0.6157 0.3646; 0.7569 0.1157 0.3646; 0.7804 0.8724 0.2819; 0.7185 0.3725 0.2819"}}, "notes_on_the_results": {"doubts": ["The bare film that its change counts from is only metastable, 0.06 J/m² over one that has left the phase, in r²SCAN+rVV10."]}, "run_times": ["a crystal's r²SCAN+rVV10 relaxation in VASP, with steps from PET-MAD, 2 runs (12 to 24 atoms): 255 to 776 s each on 16 vCPUs (AMD EPYC).", "a search of the faces with the learned potential PET-MAD, 14 runs (72 to 80 atoms): 245 to 940 s each on 16 vCPUs (AMD EPYC, Intel Xeon).", "a film's r²SCAN+rVV10 relaxation in VASP, with steps from PET-MAD, 15 runs (72 to 80 atoms): 676 to 2,291 s each on 16 vCPUs (AMD EPYC, Intel Xeon).", "relaxations with the learned potential PET-MAD, 5 runs (72 to 80 atoms): 33 to 53 s each on 8 vCPUs (AMD EPYC, Intel Xeon).", "a film's single points in VASP, in r²SCAN+rVV10, r²SCAN, PBEsol and the LDA, with Bader's charges by critic2, 2 runs (72 to 80 atoms): 1,396 to 2,035 s each on 16 vCPUs (AMD EPYC, Intel Xeon).", "a film's one-shot HSE06 single point in VASP, after one in r²SCAN+rVV10, 2 runs (72 to 80 atoms): 925 to 1,806 s each on 32 vCPUs (AMD EPYC).", "a crystal's single points in VASP, in r²SCAN+rVV10, r²SCAN, PBEsol and the LDA, with Bader's charges by critic2 (24 atoms): 326 s on 8 vCPUs (Intel Xeon).", "a crystal's one-shot HSE06 single point in VASP, after one in r²SCAN+rVV10, 2 runs (24 atoms): 231 to 281 s each on 16 vCPUs (Intel Xeon).", "a crystal's single points in VASP, in r²SCAN+rVV10, r²SCAN, PBEsol and the LDA, with Bader's charges by critic2, 2 runs (12 to 24 atoms): 322 to 505 s each on 16 vCPUs (AMD EPYC).", "a crystal's one-shot HSE06 single point in VASP, after one in r²SCAN+rVV10 (12 atoms): 210 s on 8 vCPUs (AMD EPYC).", "a molecule's r²SCAN+rVV10 relaxation in VASP, and its single points in the other functionals (2 atoms): 496 s on 16 vCPUs (AMD EPYC)."]}